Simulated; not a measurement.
{"property": "capture of carriers at a defect's level", "host": "diamond", "formula": "C", "space_group": "Fd-3m", "defect": "Al on a site of C next to B on a site of C", "symbol": "Al_C–B_C", "level": "(+1/0)", "series": ["Capture at the levels of Al_C–B_C in diamond", "Capture at the (+1/0) level of Al_C in diamond, alone and with a neighbouring defect", "Capture at the (+1/0) level of B_C in diamond, alone and with a neighbouring defect"], "method": "Every value is calculated by DFT, and not measured, in our plane-wave PAW DFT code. Each is under its method's name: the screened hybrid HSE06; DD-r²SCAN, which is r²SCAN with a share of 1/ε∞ = 0.173 of unscreened exact exchange; the middle-range hybrid HISS; or plain r²SCAN, whose gap is too narrow. The cell has 216 sites, on r²SCAN's lattice, with a shifted 2×2×2 k-mesh and smooth cutoffs centred on 390 eV (HSE06, DD-r²SCAN, HISS and r²SCAN). Each charge's start came from a search of many sites, shapes and spins in r²SCAN and HSE06, on an earlier build. HSE06 relaxed those starts. To find two states that a downhill path joins, one charge's structure is then given the other charge and relaxed. Each method relaxed both states at those spins, and followed each along the line through the minima, with closed shells kept unpolarised. Lower electronic states were searched for at both minima's structures, and not at the other points. The points take a looser SCF tolerance than the default, which moved a test's energy by under 0.2 meV. Where the carrier leaves its orbital on the defect, the difference of the two curves is extended as a straight line. Levels have Kumagai and Oba's correction (Phys. Rev. B 89, 195205), and count from that method's own band edges. Cross-sections follow Alkauskas, Yan and Van de Walle (Phys. Rev. B 90, 075202), on each method's anharmonic curves. All take HSE06's electron–phonon coupling with the bands within 26 meV of the edge, uncorrected for the cell's charge, and a point charge's Sommerfeld factor at HSE06's harmonic mean mass. That analysis is by our own code. There is no spin–orbit coupling, dispersion term, vibrational entropy or narrowing of the gap by vibrations.", "lab_check": {"result": "This kind missed most of the marks that were set before it was compared with measurements. Only its levels passed. The figures are HSE06's, mostly for Si, Ge and GaN, and no gate oxide or silicon nitride was checked.", "levels": "Passed in HSE06 and DD-r²SCAN, and missed in the other two. 55 of 57 were found, and missed by 0.13 eV on average (10% of the gap), and by up to 0.67. DD-r²SCAN's missed by 0.13, HISS's by 0.18 and r²SCAN's by 0.28. Differences within a host missed by 0.14 eV, which is 90% of their mean size, though those over 0.2 eV had the right sign in 93% of pairs. The only three in oxides (Ga₂O₃ and ZnO) were all about 0.4 eV too shallow (34 to 71% of their depth). HSE06's gaps of GaN and AlN are 8% too narrow, and the other hybrids' 5 to 16% too wide. Oxides' gaps may be further off.", "relaxation_energies": "Missed. 20 were too large by 0.17 eV on average (53% of the measured mean), as an offset and not a factor, and the other hybrids' were larger still. In GaN about 0.07 eV of that comes from how the measured ones are defined. Changes within a host were good to 28%, and those over 0.1 eV had the right sign in 96% of pairs. Ten phonon energies were 37% too low, largely as they leave out the ions beyond the cell.", "light": "Missed. All 16 energies were too low, by 0.45 eV on average (17%; DD-r²SCAN's missed by 12% and HISS's by 11%) and by up to 1.3 in ZnO, though changes over 0.2 eV within a host all had the right sign. Ten widths in GaN were within 11% on average, but their order was unreliable.", "cross_sections": "Missed badly. 30 of 44 got a value. The 16 that release under three times their relaxation energy were off by a median factor of 10, and by up to 10⁵. The other 14 were off by a median factor of about 6,000, and by up to 10¹⁰ or more, nearly all too low, as were all 7 at attractive centres.", "barriers": "Missed. The cross-sections' own had a value for only 11, which missed by 0.02 eV on average, or as much as their size. Of the 16 classical barriers on the curves, 8 were under 0.1 eV, and the rest were 0.12 to 2.3 eV. So a high barrier or a small cross-section here doesn't show that the real capture is slow."}, "known_error": "A random sample, of 69 levels of 25 defects, was repeated in HSE06 in a cell about twice as large, at one k-point. In gaps over 2 eV the levels moved by 0.3% of the gap on average, the relaxation energies by 1.5% of their mean and the barriers by 5% of theirs. In narrower gaps those were 1.3%, 7% and 27%, the last mostly in a few cases. Cross-sections typically moved under twofold, but at worst by over 10⁵ (in Ge). By the later, fuller set of those repeats, about one in nine distances between the minima, and one in seven Huang–Rhys factors, moved by 10% or more. Searching 26 crossings in all coordinates changed their barriers by about 20% of their mean, and lowered 5 by over 0.1 eV. In a small cell, VASP's HSE06 repeated 172 sums of the two relaxation energies to 0.3% of their mean in the wider gaps, and to 0.5% in the narrower. In one more it ended in another electronic state, and was 55% higher. A barrier that rests on an extended curve is rough. Searching 61 defects again, with three times the random moves, found a lower state at 7 of their 183 stable charges (4%).", "definitions": "Q is the mass-weighted distance along the straight line from the higher charge's minimum (x = 0) to the lower's (x = 1). A charge's relaxation energy is its energy at the other's structure above its own minimum. Its phonon energy is from the cell's curvature along Q about that minimum, and its Huang–Rhys factor counts the phonons in its relaxation. A barrier on the curves is the least classical energy at which the two states meet, with the carrier at its band's edge. Tunnelling or a crossing off the line can make a real activation energy far lower, and a repulsive centre's field adds to it. Marcus's is (released − λ)²/4λ, for the mean relaxation energy λ, where the two are within twofold. A capture is inverted if it releases more than the final charge's relaxation energy. Light's energies are vertical ones, between the level and that band's edge. They're given where they lie in the gap and both charges keep the carrier on the defect, and don't show that it glows. A width is at half height, for a Gaussian. It takes one vibration along the line for all those in the cell, and so is narrower than they would give wherever soft and stiff ones both take part. A cross-section is for direct capture by many phonons alone, into one final structure, and is the coefficient over √(3kT/m), with the density-of-states mass. It leaves out capture through excited or hydrogen-like states, other vibrations, Auger capture and light, so a real one can be far larger. The carrier is taken to be in its band, though many oxides trap holes by themselves. A host's atom between the sites, with an empty site beside it, has sometimes just swung aside by about 1 Å, with its bonds whole. A small v is a vacancy.", "notes_with_values_in_HSE06_unless_they_name_another_method": ["Some of these results are doubtful; see the notes after them."], "band_gap_eV": {"HSE06": 5.29, "DD-r²SCAN": 5.59, "HISS": 6.02, "r²SCAN": 4.36}, "level_above_valence_band_eV": {"HSE06": 0.03, "DD-r²SCAN": 0.15, "HISS": 0.15, "r²SCAN": -0.16}, "distance_between_the_minima_u½Å": {"HSE06": 0.56, "DD-r²SCAN": 0.55, "HISS": 0.64, "r²SCAN": 0.32}, "longest_move_of_an_atom_Å": {"HSE06": 0.08, "DD-r²SCAN": 0.08, "HISS": 0.1, "r²SCAN": 0.05}, "states": [{"charge": 1, "net_spin_μB": 1, "structure_in_HSE06": "One Al lies on a 4-fold site of C, with 3 C at 1.80 to 1.87 Å and 1 B at 1.91 Å. One B lies 0.55 Å from a 4-fold site of C, with 3 C at 1.53 Å and 1 Al at 1.91 Å. Those two atoms are 1.91 Å apart.", "relaxation_energy_eV": {"HSE06": 0.18, "DD-r²SCAN": 0.19, "HISS": 0.26, "r²SCAN": 0.06}, "phonon_energy_meV": {"HSE06": 72, "DD-r²SCAN": 73, "HISS": 74, "r²SCAN": 71}, "Huang_Rhys_factor": {"HSE06": 2.5, "DD-r²SCAN": 2.5, "HISS": 3.5, "r²SCAN": 0.82}}, {"charge": 0, "net_spin_μB": 0, "structure_in_HSE06": "One Al lies on a 4-fold site of C, with 3 C at 1.79 Å and 1 B at 1.95 Å. One B lies 0.50 Å from a 4-fold site of C, with 3 C at 1.52 Å and 1 Al at 1.95 Å. Those two atoms are 1.95 Å apart.", "relaxation_energy_eV": {"HSE06": 0.24, "DD-r²SCAN": 0.24, "HISS": 0.33, "r²SCAN": 0.07}, "phonon_energy_meV": {"HSE06": 81, "DD-r²SCAN": 83, "HISS": 84, "r²SCAN": 76}, "Huang_Rhys_factor": {"HSE06": 2.9, "DD-r²SCAN": 2.9, "HISS": 3.9, "r²SCAN": 0.93}}], "electron_capture": {"reaction": "Al_C–B_C(+1) + e⁻ → Al_C–B_C(0)", "centre": "attractive", "energy_released_eV": {"HSE06": 5.26, "DD-r²SCAN": 5.44, "HISS": 5.87, "r²SCAN": 4.52}, "barrier_rests_on_an_extended_curve_in": "r²SCAN", "barrier_on_the_curves_eV": {"HSE06": "over 2.5", "DD-r²SCAN": "over 2.5", "HISS": "over 2.5", "r²SCAN": "over 2.5"}, "Marcus's_barrier_eV": {"HSE06": "over 2.5", "DD-r²SCAN": "over 2.5", "HISS": "over 2.5", "r²SCAN": "over 2.5"}, "emitted_light_eV": {"HSE06": 5.02, "DD-r²SCAN": 5.19, "HISS": 5.54}, "its_width_at_0_K_eV": {"HSE06": 0.34, "DD-r²SCAN": 0.35, "HISS": 0.4}, "doubts_on_the_cross_section": "In HSE06 the capture releases over three times its relaxation energy, where one vibration gives far too little, and other routes usually take over. An attractive centre often captures much faster through its hydrogen-like states.", "direct_multiphonon_cross_section_at_300_K_cm²": {"HSE06": "under 1e-24", "DD-r²SCAN": "under 1e-24", "HISS": "under 1e-24", "r²SCAN": "under 1e-24"}, "in_HSE06": {"coupling_eV_per_u½Å": 0.035, "coupling_taken_at": "Al_C–B_C(+1)", "Sommerfeld_factor_at_300_K": 17.0}}, "hole_capture": {"reaction": "Al_C–B_C(0) + h⁺ → Al_C–B_C(+1)", "centre": "neutral", "energy_released_eV": {"HSE06": 0.03, "DD-r²SCAN": 0.15, "HISS": 0.15, "r²SCAN": -0.16}, "barrier_rests_on_an_extended_curve_in": "DD-r²SCAN", "barrier_on_the_curves_eV": {"HSE06": 0.04, "DD-r²SCAN": 0.0, "HISS": 0.02, "r²SCAN": 0.19}, "Marcus's_barrier_eV": {"HSE06": 0.04, "DD-r²SCAN": 0.01, "HISS": 0.02, "r²SCAN": 0.2}, "absorbed_light_that_frees_the_carrier_eV": {"HSE06": 0.27, "DD-r²SCAN": 0.39, "HISS": 0.48}, "direct_multiphonon_cross_section_at_300_K_cm²": {"HSE06": 8.1e-15, "DD-r²SCAN": 2.7e-14, "HISS": 2.3e-14, "r²SCAN": 6.6e-18}, "its_range_among_the_hybrids_in_decades": 0.5, "in_HSE06": {"coupling_eV_per_u½Å": 0.22, "coupling_taken_at": "Al_C–B_C(+1)", "Sommerfeld_factor_at_300_K": 1.0, "coefficient_at_300_K_cm³_per_s": 1.2e-07, "cross_section_cm²": {"150 K": 1.2e-14, "450 K": 6.4e-15}, "its_activation_energy_near_300_K_eV": -0.01}}, "agreement_between_methods": {"the_level_lies": {"in the gap's lower half": "HSE06, DD-r²SCAN and HISS", "outside the gap": "r²SCAN"}, "the_lower_barrier_on_the_curves_is": {"the hole's": "HSE06, DD-r²SCAN, HISS and r²SCAN"}, "the_electron's_capture_is": {"inverted": "HSE06, DD-r²SCAN, HISS and r²SCAN"}, "the_hole's_capture_is": {"not inverted": "HSE06, DD-r²SCAN, HISS and r²SCAN"}, "range_of_λ_among_the_hybrids_as_percent_of_its_mean": 36}, "atoms_in_HSE06": {"orbital_that_takes_the_carrier": "By Löwdin's projections at x = 0.5 and one k-point, which can make like atoms differ, it has 27% on C6 (mostly p), 8% on C4 (mostly p) and 7% on Al1 (mostly p), and 17% on the half of the atoms that is furthest from the defect.", "bonds_and_near_distances_that_change_most_Å_from_+1_to_0": ["C6–Al1 1.867 → 1.785", "Al1–B1 1.914 → 1.948", "C10–C7 1.546 → 1.515", "C8–C11 1.546 → 1.515", "C9–C12 1.555 → 1.531", "C9–C6 1.498 → 1.522"], "columns": "atom | place at x = 0, in Å from the defect's middle | move to x = 1, in Å | moments at x = 0 and 1, in μB", "nearest_atoms": ["Al1 | -0.56 0.55 0.55 | -0.03 0.05 0.05 | 0.08 0.00", "B1 | 0.56 -0.55 -0.55 | -0.03 0.03 0.03 | 0.00 0.00", "C1 | 1.15 0.73 -1.15 | 0.00 0.00 0.00 | 0.00 0.00", "C2 | 1.15 -1.15 0.73 | 0.00 0.00 0.00 | 0.00 0.00", "C3 | -0.71 -1.14 -1.14 | 0.00 0.00 0.00 | 0.01 0.00", "C4 | -1.63 -0.37 1.67 | -0.02 -0.01 -0.02 | 0.05 0.00", "C5 | -1.63 1.67 -0.37 | -0.02 -0.02 -0.01 | 0.05 0.00", "C6 | 0.39 1.68 1.68 | 0.00 -0.03 -0.03 | 0.26 0.00", "C7 | 1.16 0.66 2.47 | 0.02 0.02 0.01 | 0.04 0.00", "C8 | 1.16 2.47 0.66 | 0.02 0.01 0.02 | 0.04 0.00", "C9 | -0.64 2.45 2.45 | 0.02 0.00 0.00 | 0.03 0.00", "C10 | 2.05 1.56 3.36 | 0.01 -0.01 0.00 | 0.04 0.00", "C11 | 2.05 3.36 1.56 | 0.01 0.00 -0.01 | 0.04 0.00", "C12 | 0.25 3.35 3.35 | -0.01 0.00 0.00 | 0.03 0.00"]}, "curves_in_HSE06": {"columns": "x | Q in u½Å | the cell's energy in eV above its own minimum, of Al_C–B_C(+1) | of Al_C–B_C(0). Brackets mark a point that the curve leaves out, as one charge's electrons are changing their state there or before it, and a dash one that wasn't obtained.", "points": ["-3.69 | -2.06 | 2.593 | 4.663", "-2.70 | -1.51 | 1.396 | 2.991", "-1.76 | -0.99 | 0.599 | 1.720", "-0.86 | -0.48 | 0.142 | 0.798", "0.00 | 0.00 | 0.000 | 0.237", "0.25 | 0.14 | 0.012 | 0.134", "0.50 | 0.28 | 0.048 | 0.060", "0.75 | 0.42 | 0.107 | 0.015", "1.00 | 0.56 | (0.179) | 0.000", "1.76 | 0.98 | (0.353) | 0.144", "2.55 | 1.43 | – | 0.605", "3.35 | 1.87 | – | 1.403", "4.18 | 2.34 | – | 2.599"]}, "host_crystal": {"primitive_cell_Å": ["0.0000 1.7799 -1.7799", "-1.7799 -1.7799 0.0000", "0.0000 1.7799 1.7799"], "supercell_matrix": [[-3, 0, 3], [-3, 0, -3], [-3, -6, -3]], "nearest_image_Å": 10.7, "means_over_directions_in_r²SCAN": {"optical_permittivity": 5.78, "static_permittivity": 5.78}, "masses_of_one_band_and_valley_in_HSE06": {"electron": {"density_of_states": 0.48, "harmonic_mean": 0.37}, "hole": {"density_of_states": 0.61, "harmonic_mean": 0.33}}}, "notes_on_the_results": {"notes_with_values_in_HSE06_unless_they_name_another_method": ["In HSE06 the curves leave out one or more points at or between the minima, from where the energy or slope breaks from their trend, so barriers beyond that are less sure.", "In DD-r²SCAN the carrier changes its orbital on the defect between the minima. The curves keep to one orbital, so barriers beyond that change are less sure.", "In r²SCAN Al_C–B_C(+1) has a partly filled level, so its values are less sure.", "In r²SCAN the level lies outside the gap, so one of the two charges would give up its carrier to a band.", "In r²SCAN the carrier's orbital reaches across much of the cell, so its values may depend on the cell's size."]}, "run_times": ["HSE06 relaxation and search for lower electronic states in our DFT code, 3 runs (216 atoms): 20 to 26 s each on one H100.", "HSE06 in our DFT code: both charges' relaxations, the points of both curves, and the searches for lower electronic states (216 atoms): 179 s on one H100.", "HSE06 relaxation of the perfect supercell, and band edges in the primitive cell, in our DFT code (216 atoms): 9 s on one H200.", "HSE06 electron–phonon couplings with the band edges in our DFT code (216 atoms): 126 s on one H100.", "DD-r²SCAN in our DFT code: both charges' relaxations, the points of both curves, and the searches for lower electronic states (216 atoms): 192 s on one H100.", "DD-r²SCAN relaxation of the perfect supercell, and band edges in the primitive cell, in our DFT code (216 atoms): 15 s on one H200.", "HISS in our DFT code: both charges' relaxations, the points of both curves, and the searches for lower electronic states (216 atoms): 260 s on one H100.", "HISS relaxation of the perfect supercell, and band edges in the primitive cell, in our DFT code (216 atoms): 27 s on one H200.", "r²SCAN in our DFT code: both charges' relaxations, the points of both curves, and the searches for lower electronic states (216 atoms): 986 s on 32 vCPUs (AMD EPYC 9755).", "r²SCAN relaxation of the perfect supercell, and band edges in the primitive cell, in our DFT code (216 atoms): 27 s on 32 vCPUs (Intel Xeon)."]}